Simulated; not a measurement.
{"formula": "La3Co2Al3", "space_group": "C2/m", "property": "orbital make-up of the electronic states", "method": {"name": "r²SCAN, with Löwdin's projections of the states", "program": "our DFT code", "known_error": "In our tests on 61 crystals, our DFT code and VASP agreed within 0.05 eV on a centre and 1 point on a share nine times in ten, but another choice of orbitals often changes a share by 10 to 60% of itself, and typically moves a centre by 0.1 eV, or by 0.3 for an early metal's d and 0.7 for a metal's p."}, "notes": ["Our DFT code projects the states on free atoms' orbitals, made orthogonal by Löwdin's method, and our own script averages over energy, so counts and shares are approximate.", "A shell's centre is the mean energy of the middle 80% of its filled states, over all its element's atoms, and its marks are the means around their 10% and 90% points. Its count includes its share of the bonds, so a formally empty shell has one too.", "Energies are from the Fermi level, and states are counted down to −12 eV, or −17 for La 5d and Al 3p. A shell may have gaps between its marks, so its centre is a mean and needn't be a level. Weight in a distant band can pull a mark far out, and the centre too.", "Densities of states are of both spins, and are converged to about 5%, except beside narrow peaks and in dips. Those at the Fermi level are averaged over about 0.1 eV, so beside a steep edge they take in its tail.", "The rest of the states lies in shells that aren't named, such as most elements' outer s, or in no orbital, as between the atoms. Most metals' empty p shells aren't projected on, so their neighbours' counts and shares take in part of that weight.", "The d shell of La is wide enough to take in part of the neighbours' states, so its weight in the filled states and at the Fermi level can be too high.", "The f shell of La is empty in the free atom, so its count is mixed in from other states, and its weight in the filled states and at the Fermi level depends much on the projection.", "The remaining notes are on the crystal's structure and ground state.", "r²SCAN puts the magnetic metals Cr, Fe and Co too low in energy beside many of their compounds, so one that has been made can seem unstable, most of all where that element is among its competing phases."], "values": {"filled_shells": {"La 5d": {"electrons_per_atom": 2.4, "centre_eV": -2.14, "lower_mark_eV": -5.1, "upper_mark_eV": -0.5}, "La 4f": {"electrons_per_atom": 0.2, "centre_eV": -1.3, "lower_mark_eV": -3.0, "upper_mark_eV": -0.4}, "Co 3d": {"electrons_per_atom": 8.0, "centre_eV": -1.64, "lower_mark_eV": -2.7, "upper_mark_eV": -0.7}, "Al 3p": {"electrons_per_atom": 2.1, "centre_eV": -1.93, "lower_mark_eV": -4.9, "upper_mark_eV": -0.5}}, "states_at_the_fermi_level_per_eV_per_atom": 0.49, "mean_states_per_eV_per_atom_in_ranges_from_the_fermi_level": {"−1.5 to 0 eV": 1.07, "−0.3 to 0 eV": 0.5, "0 to 0.3 eV": 0.53, "0 to 1.5 eV": 0.7}, "shares_at_the_fermi_level_percent": {"La 5d": 34, "Co 3d": 26, "Al 3p": 24, "La 4f": 5, "the rest": 11}, "states_at_the_fermi_level_per_eV_per_atom_of_its_element": {"La 5d": 0.44, "La 4f": 0.062, "Co 3d": 0.51, "Al 3p": 0.32}}, "structure": {"cell": {"a": 16.234, "b": 4.485, "c": 4.967, "beta": 99.83}, "sites": [["La", "2a", 0, 0, 0], ["La", "4i", 0.1651, 0, 0.5571], ["Co", "4i", 0.2081, 0, 0.0708], ["Al", "2d", 0, 0.5, 0.5], ["Al", "4i", 0.3526, 0, 0.9735]], "relaxed_in": "r²SCAN", "starting_structure": "a calculated one from the Open Quantum Materials Database"}, "ground_state": {"method": "r²SCAN", "program": "our DFT code", "energy_above_hull_meV_per_atom": 60, "magnetic_order": "none"}, "notes_on_the_results": {"notes": ["Within 1.5 eV of the Fermi level the density of states, per eV and atom and averaged over about 0.1 eV, is highest (1.71) at −0.95 eV. It stays above half of that from −2.63 to −0.43 eV, which reaches beyond those 1.5 eV. Within 1.5 eV of the Fermi level it is lowest (0.45) at −0.10 eV."]}, "run_times": {"this_property": ["Our DFT code, r²SCAN single point with density of states (8 atoms, 448 k-points, 3,150-point k-mesh for the density of states): 46 s on 16 vCPUs (AMD EPYC)."]}}